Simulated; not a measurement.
{"formula": "SrYBi", "space_group": "I4/mmm", "property": "optical response and colour of a metal", "method": {"name": "r²SCAN+rVV10", "program": "dft", "known_error": "In our tests on 21 metals, its reflectance near 633 nm missed the measured one by 4 percentage points in the median, but by 19 to 28 in copper, TiN and AuAl₂, and in an earlier test by 38 in VN."}, "notes": ["The spectrum is that of independent particles, without local fields or spin–orbit coupling. The free electrons' damping isn't calculated, but taken as 0.1 eV. The transitions between bands are smeared by 0.1 eV, and their lifetimes, which would smooth peaks and dips, are left out.", "A reflectance is a flat surface's at normal incidence, and the colour is that of its mirror reflection in daylight. They and ε are means over polarisations. The film is free-standing and has that mean ε, and the sunlight is AM1.5G. The sphere is far smaller than the wavelength, and a value for a range is a mean over photon energy.", "These are the figures of the magnetic order that is given, and can change much with that order. The plasma energy and colour can be far off if the moments are false.", "The lowest plasmon is taken as the first energy at which ε₁ rises through zero with an ε₂ under 2, or under 5 if that zero is sharp. The strongest peak of energy loss can lie far higher. Over 8 eV ε₁ often grazes zero, so the plasmon can be many eV wide, and another zero could have counted. Its energy hasn't been tested against measurement.", "The remaining notes are on the crystal's structure and ground state.", "r²SCAN+rVV10 can give a metal moments that are too large, or that the real one lacks, and can choose the wrong order."], "caution": "The crystal's structure or ground state is in some doubt; see the notes after the results.", "values": {"unscreened_plasma_energy_of_free_electrons_eV": 2.43, "least_unscreened_plasma_energy_over_polarisations_eV": 1.04, "polarisation_of_plasmon_and_onset": "across c", "lowest_plasmon_eV": 12.12, "interband_onset_eV": null, "reflectance_percent": {"450 nm": 42, "550 nm": 36, "633 nm": 28, "650 nm": 28}, "permittivity_at_633_nm": {"ε1": 9.1, "ε2": 4.4}, "interband_ε2": {"0.5 eV": 9.7, "0.75 eV": 7.9, "1 eV": 7.6, "1.25 eV": 7.2, "1.5 eV": 5.4, "2 eV": 4.3, "3 eV": 13, "5 eV": 7.7}, "colour_CIELAB": {"L*": 66, "a*": -5, "b*": -8, "C*": 9}, "sunlight_absorbed_by_an_opaque_piece_percent": 65, "daylight_through_a_10_nm_film_percent": 43, "width_of_hyperbolic_range_eV": 0.27, "absorption_of_a_small_sphere_in_water_um2_per_um3": {"400 to 700 nm": 9.9, "700 to 1350 nm": 7.3}, "mean_interband_ε2_from_800_to_2500_nm": 7.4}, "structure": {"cell": {"a": 4.862, "c": 17.541}, "sites": [["Sr", "4e", 0, 0, 0.1735], ["Y", "4c", 0, 0.5, 0], ["Bi", "4e", 0, 0, 0.3707]], "relaxed_in": "r²SCAN+rVV10", "starting_structure": "a guess, made by putting other elements into a structure that a learned potential had relaxed, and scaling its cell"}, "ground_state": {"method": "r²SCAN+rVV10", "program": "dft", "energy_above_hull_meV_per_atom": 24, "magnetic_order": "ferromagnetic", "kind_of_order_is_decided_in_this_method": false}, "notes_on_the_results": {"notes": ["The free electrons' plasma energy is 2.43 eV (2.9 across c and 1.0 along c). The plasmon is given for light polarised across c, where the crystal conducts best. That polarisation's ε₁ first rises through zero at 0.90 eV, but with an ε₂ of 8.4 that is too damped to count as a plasmon. The lowest zero that is sharp, or has little loss, is the plasmon at 12.12 eV.", "Up to 8 eV, the mean ε₂ of the transitions between bands has local peaks of 14 at 2.7 eV and 8.6 at 4.6 eV. For light polarised across c, the ε₂ of the transitions between bands is already over 1 at 0.3 eV, the lowest energy that is looked at, so no onset is given. A clear window, in which it stays under 1 just above the plasmon, is looked for only where the plasmon lies under 5 eV.", "At 633 nm, depending on the polarisation, it reflects 28% across c and 30% along c, a contrast of 3 points by the unrounded values.", "Between 0.5 and 5 eV, a small sphere of it in water absorbs with its most prominent peak at 1.32 eV, where its cross-section for each volume is 8.2 μm² per μm³ and ε is 3.7 + 6.1i for the polarisation that absorbs most. By 5 eV that cross-section has risen further, to 61. The sphere's plasmon needs ε₁ near −3.5 and a small ε₂.", "From 0.34 eV to 0.61 eV the crystal is hyperbolic: ε₁ is negative for one polarisation and positive for another, and in both larger in size than ε₂. The loss matters least at 0.39 eV, where ε is −37 + 28i across c and 11 + 8.1i along c. Its lower end is set by the positive ε₁, and just beyond it ε is 8.4 + 8.8i along c. Its upper end is set by the negative ε₁, and just beyond it ε is −11 + 11i across c.", "The remaining notes are on the crystal's structure and ground state.", "The magnetic order is undecided, since the lowest states are too close to rank with confidence."]}, "run_times": {"this_property": ["r²SCAN+rVV10 single point with independent-particle optics (6 atoms, 392 k-points, 196-point k-mesh for the optics, 114 bands, k·p interpolation between the k-points, spin-polarised): 92 s on 4 vCPUs (AMD EPYC)."]}}